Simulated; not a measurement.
{"formula": "V4AuGaC2", "space_group": "P-6m2", "property": "electron–phonon coupling and superconductivity", "method": {"name": "Harmonic phonons and their coupling to the electrons by linear response in PBEsol, with spin–orbit coupling, and then the isotropic Eliashberg equations, with an assumed μ* of 0.13, the conventional value (arXiv:cond-mat/9604124), which we take at the phonons' root mean square energy", "program": "dft", "known_error": "In our tests on 11 heavy superconductors it gave 0.4 to 3.4 times the measured transition temperatures, and typically 0.8 times."}, "notes": ["The mesh of phonons stands for a supercell 12 Å wide. The electrons' smearing of 0.4 eV, with which the phonons were calculated, can hide a weak charge-density wave. For the sums over the Fermi surface, the phonons and their coupling were interpolated onto a much denser mesh.", "With an eighth of the points on the mesh for the Fermi surface, λ comes out within 1%. The full mesh's density of states is within 3% of the converged one. The phonons' own mesh wasn't refined. At q = (0, 0, 0.5) and q = (0.5, 0, 0.5) in the reciprocal axes of the cell that is given, where a distortion would double the primitive cell, the phonons are merely interpolated, so an instability there could be missed.", "A transition temperature of zero means that none was found down to 0.1 K.", "It's in PBEsol since we don't run r²SCAN's linear response with spin–orbit coupling."], "caution": "Some of these results are doubtful; see the notes after them.", "values": {"electron_phonon_coupling_lambda": 0.21, "lambda_by_the_element_that_moves": {"V": 0.13, "Au": 0.03, "Ga": 0.02, "C": 0.03}, "three_lowest_branches_share_of_lambda_percent": 16, "most_strongly_coupled_share_of_the_zone_that_gives_half_of_lambda_percent": 45, "superconducting_temperature_K": 0.0, "superconducting_temperature_at_other_mu_star_K": {"0.10": 0, "0.16": 0}, "superconducting_temperature_anisotropic_K": 0.0, "sommerfeld_coefficient_with_phonon_enhancement_mJ_per_K2_per_mol_of_formula_units": 10, "states_of_both_spins_at_fermi_level_per_eV_per_atom": 0.44, "plasma_energy_eV": 3.3, "root_mean_square_fermi_speed_1e6_m_per_s": 0.34, "coupling_weighted_logarithmic_mean_phonon_energy_meV": 29, "coupling_weighted_root_mean_square_phonon_energy_meV": 40, "lambda_times_mean_square_phonon_energy_meV2": 340, "phonon_energy_below_which_half_of_lambda_lies_meV": 33, "highest_phonon_energy_meV": 92}, "structure": {"cell": {"a": 2.928, "c": 13.006}, "sites": [["V", "2g", 0, 0, 0.3385], ["V", "2h", "1/3", "2/3", 0.1724], ["Au", "1a", 0, 0, 0], ["Ga", "1d", "1/3", "2/3", 0.5], ["C", "2i", "2/3", "1/3", 0.2542]], "relaxed_in": "r²SCAN", "starting_structure": "a calculated one from the Open Quantum Materials Database"}, "ground_state": {"method": "r²SCAN", "program": "dft", "energy_above_hull_meV_per_atom": 1, "magnetic_order": "none"}, "notes_on_the_results": {"notes": ["The values aren't for the structure given, but for the one to which it relaxes again in PBEsol without spin–orbit coupling, where its volume is 1.9% smaller.", "The density of states is averaged over much less than 0.1 eV, and a mean over that range differs from it."]}, "run_times": {"this_property": ["PBEsol single point, 2 runs (8 atoms): 8 s (128 k-points) and 22 s (1,156 k-points) on 4 vCPUs (Intel Xeon).", "PBEsol relaxation (8 atoms, 507 k-points, 6 steps): 24 s on 4 vCPUs (Intel Xeon).", "PBEsol+SOC DFPT electron–phonon coupling with its ground state, Boltzmann resistivity and Eliashberg equations (8 atoms, 432 k-points, 16-point q-mesh, 8,192-point fine k- and q-mesh): 41 min on 60 vCPUs (Intel Xeon).", "Together these used 41 vCPU-hours."]}}